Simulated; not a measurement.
{"formula": "AmP", "space_group": "Fm-3m", "property": "magnetic ground state among collinear orders", "method": {"name": "r²SCAN", "program": "dft", "known_error": "On compounds of Ce, Yb and the actinides in our tests, it told rightly whether a magnet has a net moment or is an antiferromagnet in 29 of 41, and gave moments to 30 of 43 that have no magnetic order."}, "notes": ["The moments are spins alone, and a site's is that within a sphere whose radius is about 0.4 of its atom's shortest bond.", "The values with spin–orbit coupling rest on a further run, with no atom moved and the spins started along c. All the others leave it out.", "The polarisation is averaged over about 0.1 eV.", "Nearly all the compounds of Am from which the hull is built are copies of like elements' compounds, so a missing competing phase is likelier than usual.", "A partly filled 5f shell has several states in r²SCAN, and a calculation can end in one that is up to 0.1 eV per atom above the lowest, with another gap and another ranking of the magnetic orders. In our tests, r²SCAN's volumes for metals with moments on americium ran from 4 to 15% too large. In our tests against measurement, r²SCAN bound trivalent americium too weakly, by about 0.8 eV for each Am atom, and tetravalent by 0.4. So it can make americium divalent where it really isn't.", "The moments on americium are the spins alone, without the orbital moment. In trivalent americium, the usual kind, the orbital moment cancels the spin, so americium may really have no moment.", "The fillings of the 5f orbitals in these states weren't compared, so some of the difference between them may not be a coupling of the spins.", "r²SCAN can give a metal moments that are too large, or that the real one lacks, and can choose the wrong order."], "caution": "Some of these results are doubtful; see the notes after them.", "values": {"magnetic_order": "ferromagnetic", "kind_of_order_is_decided_in_this_method": true, "net_moment_μB_per_formula_unit": 6.0, "magnetisation_T": 1.45, "site_moments_μB": {"Am": 5.95, "P": -0.31}, "spin_polarisation_at_fermi_level_percent": 100, "whole_band_gap_of_the_insulating_spin_eV": 0.86, "with_spin_orbit": {"sizes_of_spin_moments_μB": {"Am": 5.72, "P": 0.26}, "net_spin_moment_μB_per_formula_unit": 5.85}, "without_it_on_the_same_k_points": {"sizes_of_spin_moments_μB": {"Am": 5.95, "P": 0.31}, "net_spin_moment_μB_per_formula_unit": 6.0}, "list_of_orders": [{"order": "parallel spins", "energy_meV_per_magnetic_atom": 0}, {"order": "spins opposed in 1/4 of the Am–Am pairs at 4.09 Å and half at 5.78 Å", "energy_meV_per_magnetic_atom": 32}, {"order": "spins opposed in half of the Am–Am pairs at 4.09 Å and all at 5.78 Å", "energy_meV_per_magnetic_atom": 49}, {"order": "spins opposed in 2/3 of the Am–Am pairs at 4.09 Å and 1/3 at 5.78 Å", "energy_meV_per_magnetic_atom": 73}]}, "structure": {"cell": {"a": 5.781}, "sites": [["Am", "4a", 0, 0, 0], ["P", "4b", 0.5, 0.5, 0.5]], "relaxed_in": "r²SCAN", "starting_structure": "a measured one from the Crystallography Open Database"}, "ground_state": {"method": "r²SCAN", "program": "dft", "energy_above_hull_meV_per_atom": 0}, "notes_on_the_results": {"notes": ["By their coarse meshes of k-points, the list's energies can be several meV off.", "This is the lowest state found from five collinear starts. The list's distances and energies, per Am, are from rougher runs with fewer k-points, on the structure relaxed from parallel spins. With the two compared states relaxed and with the full k-points, the best other state of short period lies 48 meV per Am higher. An order that turns over less often, as with two layers up and two down, lies closer to parallel spins, at +32 meV per Am in the rougher runs, but isn't counted as the best other state. The list leaves out further states, from +105 up.", "It is a half-metal, with its gap in the minority spin. DFT can miss strong correlation in the 5f bands of americium, so the real states at the Fermi level may be quite different.", "Spin–orbit coupling takes the ground state's density of states at the Fermi level from 1.26 to 1.98 per eV per atom. So large a change may come from a sharp peak, and is then unreliable."]}}